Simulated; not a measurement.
{"step": "BHOH* → BH* + OH*", "face": "W(110)", "about": "Part of a network of reactions for the thermal atomic layer deposition of W on itself. The slab was cut from the crystal at rev-vdW-DF2's lattice (a = 3.172 Å), and is 6.7 Å thick, with its lowest 50% of atoms held. In rev-vdW-DF2's tests of this slab with Cl, CO and an adatom, a finer k-mesh than the energies' moved an energy of adsorption by up to 0.04 eV (2.1%), a wider cell (where the site was the same) by 0.010 eV (0.5%), and more held layers by 0.02 eV (0.8%), where the percentages are of those energies' mean size.", "method": "Plane-wave PAW DFT in our DFT code. rev-vdW-DF2 made the structures and vibrations, from starts that learned potentials proposed, and r²SCAN+rVV10, optB88-vdW and RPBE are single points on those structures. optB88-vdW is close kin to rev-vdW-DF2, so their agreement shows little, and RPBE has no dispersion, so it binds large fragments too weakly. A star marks what is adsorbed. Each fragment is alone in its cell on a clean face, where a film that grows is crowded and rough. Energies are electronic, with no zero-point energy unless they say so. The slab is W64, with its lowest 32 atoms held, in a cell of 1.14 nm² by 22.5 Å, with a dipole correction. Its k-mesh is 3×3 for structures and 3×3 for energies, which are extrapolated from a Gaussian smearing of 0.2 eV. Each energy had a search for lower electronic states. rev-vdW-DF2's also tested for a magnet, and the other methods have spin only where it found one. Wavenumbers are with the slab held still, so by the reduced mass the stretch of a bond to one of its atoms is too low, by up to about half where that atom is much the lighter. Reactants and products are each at their lowest found, and apart, from runs that aren't among those timed here. Atoms count as bonded within 1.22 times the sum of their covalent radii plus 0.1 Å, and hollows of different stacking aren't told apart.", "search": "The learned potential PET-MAD began 18 scans and 40 guesses with the bonds half made, and refined the lowest, which it also tried at 24 other places. Another learned potential climbed from 32 copies of the lowest tops. DFT tried 4 of the lowest paths, and a lower one may exist. Moves between sites and conformers are taken to be faster than the step. One calculator jumped between all these structures, which is the likely cause of any warning on its trajectory's energy.", "known_errors": ["Against 15 barriers of small molecules on Ru, Rh, Ir and NiAl, derived from measurements (three are those of functionals that match molecular beams, one of them RPBE), the mean absolute error was 0.41 eV (46% of the mean size) in rev-vdW-DF2, 0.50 (55%) in r²SCAN+rVV10, 0.35 (39%) in optB88-vdW and 0.16 (18%) in RPBE. On average rev-vdW-DF2 put the 7 from the gas 0.56 eV (77%) too low, the 5 splittings on the surface 0.29 eV (31%) too low and the 3 recombinations 0.28 eV (22%) too high. In rev-vdW-DF2, 29 differences between them of over 0.2 eV (0.87 on average) were 58% off, and 86% had the right sign. So rev-vdW-DF2 missed our pass mark (0.2 eV and 25%, with differences under 50% off and 85% right in sign). RPBE met it. Trends between faces are barely tested. No measured case had a halogen, a precursor or a large ligand, or was on Mo or a silicide.", "A random 162 steps were searched again on PET-MAD alone, about three times as hard and from another seed. In rev-vdW-DF2 its top was over 0.1 eV lower (about 14% of a typical barrier) in 24, and that much higher in 11. Only 10 of the lower ones were converged saddles that lead to the products, and those were at most 0.5 eV lower.", "As a test of the program alone, VASP made r²SCAN+rVV10 single points on the same structures for 1099 steps of smaller fragments without spin. Its barriers differed from our DFT code's by a mean 0.004 eV (0.6% of their mean size), and by at most 0.03."], "outcome": "The top is a saddle that was converged on DFT's forces, with a negative curvature along its mode. DFT relaxations from its two sides gave the structures before and after it. Those could stop at 0.05 eV/Å, so either may be a shelf and no true minimum.", "top_above_the_reactants_eV": {"rev-vdW-DF2": 0.96, "r²SCAN+rVV10": 1.02, "optB88-vdW": 0.91, "RPBE": 1.19, "range": "0.28 eV, 27% of their mean size (0.11 eV without RPBE)"}, "reaction_energy_eV": {"rev-vdW-DF2": -0.1, "r²SCAN+rVV10": -0.21, "optB88-vdW": -0.11, "RPBE": 0.14, "range": "0.35 eV, 250% of their mean size (0.11 eV without RPBE)", "signs": "differ, but only by RPBE's"}, "rates": {"about": "By transition-state theory, at kT/h over the highest in free energy of the top and the two sides, with no tunnelling, diffusion or count of equivalent paths. Where two fragments meet, a constant is per site, and is to be multiplied by both coverages. The adsorbate's atoms vibrate harmonically on a rigid slab, with imaginary modes and those under 50 cm⁻¹ raised to that, which understates the entropy of what is loosely bound.", "°C": [200, 300, 400], "forward": {"rev-vdW-DF2_zero_point_change_to_the_top_eV": -0.05, "rev-vdW-DF2_prefactor_over_the_top_at_300_°C_per_s": "2.3e+12", "log10_rate_constant_per_s": {"rev-vdW-DF2": [2.7, 4.4, 5.6], "r²SCAN+rVV10": [2.0, 3.8, 5.1], "optB88-vdW": [3.2, 4.8, 6.0], "RPBE": [0.2, 2.3, 3.9], "range": [3.0, 2.5, 2.1], "range_without_RPBE": [1.2, 1.0, 0.9]}}, "backward": {"rev-vdW-DF2_zero_point_change_to_the_top_eV": 0.0, "rev-vdW-DF2_prefactor_over_the_top_at_300_°C_per_s": "6.7e+12", "log10_rate_constant_per_s": {"rev-vdW-DF2": [1.6, 3.6, 5.0], "r²SCAN+rVV10": [-0.3, 2.0, 3.6], "optB88-vdW": [1.9, 3.8, 5.2], "RPBE": [1.6, 3.6, 5.0], "range": [2.2, 1.8, 1.6], "range_without_RPBE": [2.2, 1.8, 1.6]}}}, "in_rev-vdW-DF2": {"apart": {"BHOH*": "B to 3 W; H to 1 W", "BH*": "B to 4 W", "OH*": "O to 3 W"}, "along_the_path": {"before": {"eV_against_the_top_on_the_structures_mesh": -0.34, "parting_B1–O3_Å": 1.52, "bonded": "B to 3 W; O to 2 W"}, "top": {"eV_against_the_top_on_the_structures_mesh": 0.0, "parting_B1–O3_Å": 2.07, "bonded": "B to 3 W; O to 2 W"}, "after": {"eV_against_the_top_on_the_structures_mesh": -1.0, "parting_B1–O3_Å": 4.02, "bonded": "B to 4 W; O to 2 W"}}, "at_the_top": {"bonds_to_the_slab_Å": {"B1–W(s)": [2.21, 2.28, 2.59], "O3–W(s)": [2.14, 2.18]}, "own_bonds_Å": {"B1–H2": 1.2, "O3–H4": 0.98}, "bader_charge_e": -0.93, "bader_charges_e": {"B1": 0.25, "H2": -0.57, "O3": -1.18, "H4": 0.57}, "work_function_eV": {"clean": 5.02, "with_it": 4.82}, "d_band_centre_of_the_bonded_atoms_when_clean_eV": 0.0, "largest_move_of_a_slab_atom_Å": 0.1, "wavenumbers_cm-1": "311i 142 261 293 424 473 478 546 695 767 2553 3541", "structure_Å": "B1 0.00 0.00 1.65; H2 0.15 -0.07 2.84; O3 -2.07 0.06 1.72; H4 -2.69 -0.19 2.44; W(s) -1.64 -1.24 0.08; W(s) 0.22 1.46 0.00; W(s) 1.04 -1.24 0.05; W(s) -2.61 1.38 0.08"}}, "run_times": ["a search for a fragment's poses with the learned potential PET-MAD (68 atoms): 87 s on 16 vCPUs (AMD EPYC).", "a search for a step's saddles with the learned potential PET-MAD (68 atoms): 281 s on 16 vCPUs (AMD EPYC).", "rev-vdW-DF2 search for a saddle and its ends in our DFT code, with the learned potential PET-MAD choosing the steps, 2 runs (68 atoms): 733 to 1,018 s each on 16 vCPUs (AMD EPYC).", "rev-vdW-DF2 relaxation of a slab in our DFT code (64 atoms): 78 s on 16 vCPUs (Intel Xeon).", "rev-vdW-DF2 single point on a slab in our DFT code, with a search for lower electronic states, 3 runs (64 to 68 atoms): 35 to 337 s each on 16 vCPUs (AMD EPYC).", "r²SCAN+rVV10 single point on a slab in our DFT code, with a search for lower electronic states, 2 runs (64 to 68 atoms): 182 to 196 s each on 16 vCPUs (AMD EPYC, Intel Xeon).", "optB88-vdW single point on a slab in our DFT code, with a search for lower electronic states, 2 runs (64 to 68 atoms): 75 to 80 s each on 16 vCPUs (AMD EPYC).", "RPBE single point on a slab in our DFT code, with a search for lower electronic states, 2 runs (64 to 68 atoms): 36 to 54 s each on 16 vCPUs (AMD EPYC).", "searches for saddles and their ends with a learned potential, and not DFT (68 atoms): 14 s on one shared H100.", "rev-vdW-DF2 force constants of an adsorbate by finite differences in our DFT code (68 atoms): 755 s on 16 vCPUs (AMD EPYC)."]}